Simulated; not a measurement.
{"formula": "Sm5Tl3", "space_group": "I4/mcm", "property": "Bader charges", "method": {"name": "r²SCAN, with Bader's analysis of the density", "program": "our DFT code", "known_error": "In our tests on ten compounds of lanthanides with 4f in the core, our DFT code's charge on the lanthanide was 0.03 to 0.08 e higher than VASP's, and no other element's differed by more."}, "notes": ["Sites are numbered by element in the order of the structure's list, and are given only where an element's atoms differ by 0.05 e or more.", "A Bader charge is not an oxidation state: in a salt it's usually smaller, and in an alloy it also counts how the atoms share the space.", "Our own script averages the atoms' charges, and gives any maximum of the density on a bond between two like atoms of a non-metal or metalloid to those atoms.", "The values leave out spin–orbit coupling.", "The remaining notes are on the crystal's structure and ground state.", "Sm is calculated as trivalent, with its 4f electrons held in the core, so their moment and levels are left out. Its PAW file is pslibrary's, regenerated with an added f projector that was set by agreement with VASP.", "The ground state's values with spin–orbit coupling are our DFT code's without it, plus the changes that VASP finds in r²SCAN, since our DFT code can't add it with our PAW files that hold 4f electrons in the core."], "caution": "Some of these results are doubtful; see the notes after them.", "values": {"mean_charges_e": null}, "structure": {"cell": {"a": 12.39, "c": 6.23}, "sites": [["Sm", "4b", 0, 0.5, 0.25], ["Sm", "16k", 0.0851, 0.217, 0], ["Tl", "4a", 0, 0, 0.25], ["Tl", "8h", 0.1599, 0.6599, 0]], "relaxed_in": "r²SCAN", "starting_structure": "a calculated one from the Materials Project"}, "ground_state": {"method": "r²SCAN", "program": "our DFT code", "energy_above_hull_meV_per_atom": 0, "magnetic_order_without_4f_moments": "ferromagnetic", "kind_of_order_is_decided_in_this_method": false}, "notes_on_the_results": {"notes": ["A run for this analysis departs from the ground state's: a moment differs by 0.93 μB. So one of the two isn't converged, or they are in different states. For that reason its figures, which follow, don't count as the crystal's values.", "Bader charges, in e, as each element's mean: Sm +1.15 and Tl −1.92.", "Where an element's atoms differ, their charges by site are: Sm1 +0.73, Sm2 +1.26, Tl1 −1.71 and Tl2 −2.02.", "The atoms' regions have mean volumes, in Å³, of: Sm 24.1 and Tl 39.5.", "The remaining notes are on the crystal's structure and ground state.", "Learned potentials relaxed some other structures of this formula and put them higher, and DFT didn't calculate them, so one may still be lower.", "The magnetic order is undecided, since the lowest states are too close to rank with confidence. DFT often gives a metal weak moments, outside its 4f shells, that the real one lacks, so this one's may not be real."]}, "run_times": {"this_property": ["Our DFT code, r²SCAN single point with Bader charges, 2 runs (16 atoms, 180 k-points, spin-polarised): 74 to 80 s each on 16 vCPUs (AMD EPYC)."]}}